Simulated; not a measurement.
{"formula": "Sr2Sn", "space_group": "Pnma", "property": "point defect", "of": {"defect": "interstitial Sn"}, "method": {"name": "r²SCAN supercell at one k-point, searched from several starting structures in PBEsol, corrected for its size, and set against HSE06's band edges", "program": "VASP 6.6.1, with our DFT code for the band edges and the permittivity, and pydefect 0.10.1 for the correction"}, "notes": ["Charges from +4 to −2 were calculated, in a supercell of 48 atoms whose images lie 13.2 Å apart. There, at one mean-value k-point, away from Γ, VASP relaxed 32 defect structures with PBEsol, and then, with r²SCAN, the best at each charge that the defect held. A relaxation stops, often at its first step in the second functional, once it is predicted to gain under 4 meV more in the first or 8 meV in the second, and that gain is counted. One that runs out of steps may have up to 50 meV left. The size correction (after Kumagai and Oba) uses a static permittivity of 21 to 25 by axis, from our DFT code's perturbation theory with r²SCAN. That functional gives this crystal a direct gap of only 0.52 eV, so the permittivity is a rough one, from a coarse k-mesh that avoids the points of high symmetry."], "caution": "Some of these results are doubtful; see the notes after them.", "structure": {"cell": {"a": 8.462, "b": 5.377, "c": 10.102}, "sites": [["Sr", "4c", 0.0205, 0.25, 0.1793], ["Sr", "4c", 0.1544, 0.25, 0.5745], ["Sn", "4c", 0.2518, 0.25, 0.8941]], "relaxed_in": "r²SCAN", "starting_structure": "a measured one from the Crystallography Open Database"}, "values": {"host_band_gap_eV": 0.59, "stable_charges": [1, 0, -1, -2], "transition_levels": [{"charges": "+1/0", "above_valence_band_eV": 0.14, "below_conduction_band_eV": 0.45}, {"charges": "0/-1", "above_valence_band_eV": 0.47, "below_conduction_band_eV": 0.13}, {"charges": "-1/-2", "above_valence_band_eV": 0.58, "below_conduction_band_eV": 0.01}], "formation_energy_with_fermi_level_at_valence_band_top_eV": {"+2": 1.72, "+1": 1.71, "0": 1.85, "-1": 2.31, "-2": 2.89}, "formation_energy_with_fermi_level_in_mid_gap_eV": 1.85, "growth_for_these_energies": {"favours_the_defect": "most", "chemical_potentials_from_elements_at_0_K_eV": {"Sn": -0.92}, "in_equilibrium_with": ["solid SrSn from the Materials Project"]}, "opposite_growth": {"chemical_potentials_from_elements_at_0_K_eV": {"Sn": -2.26}, "in_equilibrium_with": ["elemental Sr"], "adds_to_formation_energy_eV": 1.34}, "unpaired_electrons": {"+1": 1, "0": null, "-1": 1, "-2": 0}}, "ground_state": {"method": "r²SCAN", "program": "our DFT code", "energy_above_hull_meV_per_atom": 0, "magnetic_order": "none"}, "notes_on_the_results": {"notes": ["Aligned by the mean electrostatic potential, HSE06's valence-band top lies 0.10 eV below r²SCAN's, and its conduction-band bottom 0.03 eV below r²SCAN's, whose gap is 0.52 eV with the supercell's settings. These values leave out spin–orbit coupling, which narrows the ground state's gap by 0.02 eV. Unless it is said below, a deep level stays put while those edges move, so its depth changes by that edge's shift.", "At a charge of +1, with one unpaired electron and 40% of the atoms' spin on one Sn, it has 2 Sn at 2.79 to 3.14 Å and 4 Sr at 3.10 to 3.24 Å. At a charge of 0, it has 2 Sn at 3.01 Å and 7 Sr at 3.06 to 3.63 Å, and one Sr atom has moved 1.3 Å away from it. At a charge of −1, with one unpaired electron and 50% of the atoms' spin on two Sn, it has 1 Sn at 2.77 Å and 3 Sr at 3.13 to 3.31 Å, and one Sn atom has moved 1.3 Å away from it. At a charge of −2, it has 1 Sn at 2.82 Å and 5 Sr at 3.11 to 3.41 Å, and one Sn atom has moved 1.3 Å away from it.", "From its element at 0 K, whatever else that would form, it costs 0.92 eV less.", "The spin isn't settled, since with two unpaired electrons the charge of 0 lies only about 0.03 eV higher than with none. That near the conduction-band bottom, and at so high a charge, (−1/−2) may not lie in the gap at all, given the error of the correction for the cell's size. Not every starting structure settled in the search for a distortion that traps an electron at a charge of +2, so a lower state at a charge of +1 may have been missed.", "With the Fermi level at the valence-band top, the formation energy is 3.28 eV at a charge of +4 and 2.82 eV at +3. By these runs those charges are never stable, and in a larger cell the defect may not keep them.", "The charge −1 is stable by only 0.06 eV, which is within this method's error, so it may not be stable at all. Each charge's spin was chosen at a k-point that splits degenerate levels, and in PBEsol unless another came close there, so a higher one may be the true one. Only its likeliest places were calculated, so a lower one may have been missed. Only the nearest neighbours are listed, so longer bonds may be left out.", "The remaining notes are on the crystal's structure and ground state.", "Learned potentials relaxed some other structures of this formula and put them higher, and DFT didn't calculate them, so one may still be lower.", "At its size, the gap in r²SCAN is typically 20 to 40% too narrow, by our tests, and can be under half the real one."], "on_the_method": {"known_error": "This sort of defect wasn't checked systematically, but donors' levels deeper than 0.1 eV were 0.4 eV from measured ones on average, and anion vacancies' 0.6 eV; formation energies were 0.5 eV off for Schottky and Frenkel pairs, nearly all in halides, and a like calculation of neutral oxygen vacancies was 0.8 eV off."}}, "run_times": {"this_property": ["Our DFT code, r²SCAN single point, 2 runs (12 atoms): 14 s (24 k-points) and 25 s (90 k-points) on 4 vCPUs (Intel Xeon).", "Our DFT code, HSE06 single point with band energies (12 atoms, 32 k-points, bands at 2 k-points): 91 s on 32 vCPUs (AMD EPYC).", "Our DFT code, r²SCAN single point with band energies (12 atoms, 54 k-points, bands at 4 k-points): 20 s on 4 vCPUs (Intel Xeon).", "Our DFT code, r²SCAN DFPT permittivity and Born charges with their ground state (12 atoms, 24 k-points): 2.7 min on 16 vCPUs (AMD EPYC).", "Our DFT code, r²SCAN DFPT Γ-point phonons with their ground state (12 atoms, 24 k-points): 6.1 min on 16 vCPUs (AMD EPYC).", "pydefect, finite-size charge corrections, 31 runs: 2 to 3 s each on 4 vCPUs (AMD EPYC), summing to 81 s.", "Its runs, timed or not, include those on the perfect crystal, and any on an element, but not those behind its hull of competing phases."]}}